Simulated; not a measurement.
{"formula": "Ni4PdPt3", "space_group": "P4/mmm", "property": "orbital make-up of the electronic states", "method": {"name": "r²SCAN, with Löwdin's projections of the states", "program": "our DFT code", "known_error": "In our tests on 61 crystals, our DFT code and VASP agreed within 0.05 eV on a centre and 1 point on a share nine times in ten, but another choice of orbitals often changes a share by 10 to 60% of itself, and typically moves a centre by 0.1 eV, or by 0.3 for an early metal's d and 0.7 for a metal's p."}, "notes": ["Our DFT code projects the states on free atoms' orbitals, made orthogonal by Löwdin's method, and our own script averages over energy, so counts and shares are approximate.", "A shell's centre is the mean energy of the middle 80% of its filled states, over all its element's atoms, and its marks are the means around their 10% and 90% points. Its count includes its share of the bonds, so a formally empty shell has one too.", "Energies are from the Fermi level, and states are counted down to −12 eV. A shell may have gaps between its marks, so its centre is a mean and needn't be a level. Weight in a distant band can pull a mark far out, and the centre too.", "Densities of states are of both spins, and are converged to about 5%, except beside narrow peaks and in dips. Those at the Fermi level are averaged over about 0.1 eV, so beside a steep edge they take in its tail.", "The rest of the states lies in shells that aren't named, such as most elements' outer s, or in no orbital, as between the atoms. Most metals' empty p shells aren't projected on, so their neighbours' counts and shares take in part of that weight.", "These states are calculated without spin–orbit coupling, which would split Pt 5d.", "The remaining notes are on the crystal's structure and ground state.", "r²SCAN can give a metal moments that are too large, or that the real one lacks, and can choose the wrong order."], "structure": {"cell": {"a": 3.105, "c": 10.883}, "sites": [["Ni", "2g", 0, 0, 0.1264], ["Ni", "2g", 0, 0, 0.3749], ["Pd", "1c", 0.5, 0.5, 0], ["Pt", "1d", 0.5, 0.5, 0.5], ["Pt", "2h", 0.5, 0.5, 0.2496]], "relaxed_in": "r²SCAN", "starting_structure": "a calculated one from the Alexandria database"}, "values": {"filled_shells": {"Ni 3d": {"electrons_per_atom": 8.7, "centre_eV": -1.87, "lower_mark_eV": -4.3, "upper_mark_eV": -0.5}, "Pd 4d": {"electrons_per_atom": 9.3, "centre_eV": -3.12, "lower_mark_eV": -5.1, "upper_mark_eV": -0.9}, "Pt 5d": {"electrons_per_atom": 9.0, "centre_eV": -3.52, "lower_mark_eV": -5.7, "upper_mark_eV": -0.8}}, "states_at_the_fermi_level_per_eV_per_atom": 0.89, "mean_states_per_eV_per_atom_in_ranges_from_the_fermi_level": {"−1.5 to 0 eV": 2.06, "−0.3 to 0 eV": 1.01, "0 to 0.3 eV": 0.87, "0 to 1.5 eV": 0.6}, "shares_at_the_fermi_level_percent": {"Ni 3d": 63, "Pt 5d": 20, "Pd 4d": 6, "the rest": 11}, "states_at_the_fermi_level_per_eV_per_atom_of_its_element": {"Ni 3d": 1.12, "Pd 4d": 0.43, "Pt 5d": 0.49}}, "ground_state": {"method": "r²SCAN", "program": "our DFT code", "energy_above_hull_meV_per_atom": 74, "magnetic_order": "ferromagnetic"}, "notes_on_the_results": {"notes": ["Within 1.5 eV of the Fermi level the density of states, per eV and atom and averaged over about 0.1 eV, is highest (2.85) at −0.70 eV. It stays above half of that from −2.43 to −0.38 eV, which reaches beyond those 1.5 eV. Within 1.5 eV of the Fermi level it is lowest (0.25) at the upper end of that range."]}, "run_times": {"this_property": ["Our DFT code, r²SCAN single point with density of states (8 atoms, 484 k-points, 2,646-point k-mesh for the density of states, spin-polarised): 57 s on 16 vCPUs (Intel Xeon)."]}}